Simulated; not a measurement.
{"formula": "Cu2MgSnTe4", "space_group": "I-4", "property": "point defect", "of": {"defect": "Cu on Mg's site"}, "method": {"name": "DD-RSH-CAM supercell at one k-point, with the atoms held where r²SCAN+rVV10 left them after a search in PBEsol, and corrected for its size", "program": "VASP 6.6.1, with our DFT code for the band gap and the permittivities, and pydefect 0.10.1 for the correction"}, "notes": ["Those differ slightly, which adds to the error of any difference between the runs, and can by itself fail a check.", "Where Cu has a partly filled d or f shell, its levels are less sure, since its structures and spins come from semilocal functionals, and a hybrid too can misplace such a shell.", "Only the nearest neighbours are listed, so longer bonds may be left out.", "The remaining notes are on the crystal's structure and ground state.", "The ground state's two gaps alone don't show whether spin–orbit coupling has inverted the bands.", "r²SCAN+rVV10 puts Cu's and Ag's filled d levels too high, so such a compound's gap is typically 0.6 to 1.1 eV too narrow, and can close.", "With spin–orbit coupling a gap in r²SCAN+rVV10 is usually too narrow, unless the bands are inverted, so it needn't be nearer the real one than the gap without."], "caution": "Some of these results are doubtful; see the notes after them.", "values": {"host_band_gap_eV": 0.9, "stable_charges": [0, -1], "transition_levels": [{"charges": "0/-1", "above_valence_band_eV": null, "below_conduction_band_eV": null}]}, "structure": {"cell": {"a": 6.178, "c": 12.358}, "sites": [["Cu", "2a", 0, 0, 0], ["Cu", "2c", 0, 0.5, 0.25], ["Mg", "2b", 0, 0, 0.5], ["Sn", "2d", 0, 0.5, 0.75], ["Te", "8g", 0.2196, 0.2509, 0.1233]], "relaxed_in": "r²SCAN+rVV10", "starting_structure": "a calculated one from the Open Quantum Materials Database"}, "ground_state": {"method": "r²SCAN+rVV10", "program": "our DFT code", "energy_above_hull_meV_per_atom": 30, "magnetic_order": "none"}, "notes_on_the_results": {"notes": ["Charges from +1 to −3 were calculated, in a supercell of 48 atoms whose images lie 11.6 Å apart. There, at one mean-value k-point, away from Γ, VASP relaxed 15 defect structures with PBEsol, and then, with r²SCAN+rVV10, the best at each charge that the defect held. A relaxation stops, often at its first step in the second functional, once it is predicted to gain under 4 meV more in the first or 8 meV in the second, and that gain is counted. One that runs out of steps may have up to 50 meV left. The size correction (after Kumagai and Oba) uses a static permittivity of 11.8 to 12.0 by axis, from our DFT code's perturbation theory with r²SCAN. That functional gives this crystal a direct gap of only 0.30 eV, so the permittivity is a rough one, from a coarse k-mesh that avoids the points of high symmetry.", "VASP then ran DD-RSH-CAM on three of the defect's structures and on the perfect cell, with the atoms held. Those are the states that were stable in r²SCAN or might become so, with any other spin that lay lowest in PBEsol but that neither of the two could hold, and the hybrid hasn't tested any other charge. The valence-band top is the perfect cell's highest level, moved by r²SCAN's step from its k-point to the true top, and the gap of 0.9 eV is DD-RSH-CAM's by our DFT code. These values leave out spin–orbit coupling, which narrows the ground state's gap by 0.15 eV. DD-RSH-CAM's share of exact exchange falls from 100% at short range to 8% at long range, which is the inverse of the crystal's electronic permittivity, and is half way between at 0.4 Å. In our tests DD-RSH-CAM gives Cu₂O its measured gap, but makes those of CuCl, CuBr and CuI 0.5 to 0.8 eV too wide.", "A carrier is widely spread in the hybrid. In so small a cell its exchange with itself and the size correction then make its level too deep, so that isn't settled. In our tests such acceptors came out 0.15 to 0.35 eV deeper than measured.", "As the Fermi level rises through the gap, the defect's charge goes from 0 to −1. (0/−1) isn't settled, and came out 0.10 eV above the valence-band top and 0.80 eV below the conduction-band bottom. No positive state was found to be stable in the gap (though the crossing (+1/0) lies only 0.24 eV inside the valence band).", "Counting from the valence-band top, the study from r²SCAN+rVV10's energies, in HSE06's gap of 0.7 eV, has (0/−1) shallow, about 0.047 eV from the valence-band top by a hydrogen-like model.", "At a charge of −1, it has 4 Te at 2.58 Å, where Mg had 4 Te at 2.77 Å. At a charge of 0, with one unpaired electron and 39% of the atoms' spin on three Te and one Cu, it has 4 Te at 2.58 Å, where Mg had 4 Te at 2.77 Å.", "At a charge of 0 a carrier has a wide orbital, which in so small a cell gains up to 0.13 eV too much by exchange with itself, so it may be bound that much less."], "on_the_method": {"known_error": "This sort of defect wasn't checked systematically, but donors' levels deeper than 0.1 eV were 0.4 eV from measured ones on average, and anion vacancies' 0.2 eV."}}, "run_times": {"this_property": ["Our DFT code, r²SCAN DFPT permittivity and Born charges with their ground state (8 atoms, 144 k-points, 10×10×10 k-mesh for the density and further k-points of its own for the field's response): 2.4 min on 16 vCPUs (AMD EPYC).", "Our DFT code, RPA@r²SCAN dielectric matrix at one q-point with its ground state (8 atoms, 4 k-points, 984 empty bands, 150 eV screening cutoff): 47 s on 16 vCPUs (Intel Xeon).", "Our DFT code, DD-RSH-CAM single point, 2 runs (8 atoms, 75 k-points): 83 to 96 s each on 16 vCPUs (Intel Xeon).", "Our DFT code, DD-RSH-CAM's screened stand-in single point with band energies, 2 runs (8 atoms, 75 k-points): 2.1 min (bands at 2 k-points) and 3.5 min (bands at 3 k-points) on 16 vCPUs (Intel Xeon).", "Our DFT code, r²SCAN single point, 2 runs (8 atoms): 8 s (36 k-points) and 13 s (144 k-points) on 4 vCPUs (AMD EPYC).", "Our DFT code, r²SCAN single point with band energies, 3 runs (8 atoms, 5×5×5 k-mesh): from 11 s (bands at 3 k-points) to 29 s (bands at 80 k-points) on 4 vCPUs (AMD EPYC), summing to 53 s.", "Our DFT code, HSE06 single point with band energies, 2 runs (8 atoms, 75 k-points): 70 s (bands at 3 k-points) and 91 s (bands at 2 k-points) on 16 vCPUs.", "Our DFT code, HSE06 single point (8 atoms, 75 k-points): 54 s on 16 vCPUs (Intel Xeon).", "Our DFT code, r²SCAN single point with band energies (8 atoms, 75 k-points, bands at 4 k-points): 14 s on 4 vCPUs (Intel Xeon).", "Our DFT code, r²SCAN DFPT permittivity and Born charges with their ground state (8 atoms, 32 k-points): 14 min on 4 vCPUs (Intel Xeon).", "Our DFT code, r²SCAN DFPT Γ-point phonons with their ground state (8 atoms, 32 k-points): 14 min on 16 vCPUs (Intel Xeon).", "pydefect, finite-size charge corrections, 18 runs: 2 to 3 s each on 4 vCPUs, summing to 38 s.", "Its runs, timed or not, include those on the perfect crystal, and the semilocal search for the defect's structures."]}}